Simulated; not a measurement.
{"formula": "NaPtPaS3", "space_group": "Cmcm", "property": "relaxed structure and formation energy", "method": {"name": "r²SCAN", "program": "dft", "known_error": "On compounds of Pa to Cm in our tests, with or without rVV10, it missed over 50 measured formation enthalpies by 0.07 to 0.08 eV per atom and 147 volumes by 2.2% on average. Its competing phases and elements may have used any of our builds. Put on one zero, their energies agreed within 0.13 meV per atom in nine of ten, but about one magnetic run in fifty ended in another state."}, "notes": ["A learned potential took the relaxation's first steps, and DFT finished it. No distortion of lower symmetry was looked for, except any that an order of spins or orbitals brings, so the crystal may be unstable against one.", "The values with spin–orbit coupling rest on a further run, with no atom moved. All the others leave it out. With Pa to Cm we haven't tested the coupling's effect on the formation energy against measurement, and it can differ much between functionals and between programs.", "The hull is built from a list of measured and predicted phases of these elements, in the same method. Most of those were relaxed by a learned potential and then loosely by DFT, which in a few left the potential's cell as it was.", "In our tests the cohesive energies of 22 transition metals missed by 0.4 eV per atom on average, and a compound carries its elements' errors in proportion.", "In our tests the cohesive energies of Th to Cm missed by up to 1 eV per atom.", "A label such as S1 counts that element's sites, in the structure's order.", "The formation energy is relative to bcc Na, fcc Pt, tetragonal Pa and orthorhombic S₈.", "Our list of phases has no other structure of this formula, so none was compared.", "Few compounds of Pa have been made, so a missing competing phase is likelier than usual.", "Protactinium has no stable isotope, so this crystal is radioactive.", "Its two gaps alone don't show whether spin–orbit coupling has inverted the bands.", "With spin–orbit coupling a gap in r²SCAN is usually too narrow, unless the bands are inverted, so it needn't be nearer the real one than the gap without."], "caution": "Some of these results are doubtful; see the notes after them.", "values": {"formation_energy_eV_per_atom": -1.42, "energy_above_hull_meV_per_atom": 71, "cohesive_energy_eV_per_atom": 5.09, "band_gap_eV": 0.62, "gap_is_direct": false, "least_direct_gap_eV": 0.76, "density_g_per_cm3": 7.0, "volume_Å3_per_atom": 21.55, "magnetic_order": "none", "formation_energy_with_spin_orbit_eV_per_atom": -1.414, "band_gap_with_spin_orbit_eV": 0.46, "least_direct_gap_with_spin_orbit_eV": 0.62, "dimensions_of_bonding": 3, "is_polar": false, "nearest_neighbours_Å": {"Pt–S": 2.4, "Pa–S": 2.72, "Na–S": 3.0}, "neighbours": {"Na": "8 S (2 at 3.00, 4 at 3.10 and 2 at 3.47 Å) and 2 Pt at 3.43 Å", "Pt": "4 S (2 at 2.40 and 2 at 2.44 Å) and 4 Pa at 3.22 Å [PtS₄ tetrahedron]", "Pa": "6 S (4 at 2.72 and 2 at 2.74 Å) and 4 Pt at 3.22 Å [PaS₆ octahedron, angles 86 to 94°]", "S1": "2 Pt at 2.44 Å (107° apart), 2 Pa at 2.74 Å and 2 Na at 3.00 Å", "S2": "1 Pt at 2.40 Å, 2 Pa at 2.72 Å and 3 Na (2 at 3.10 and 1 at 3.47 Å)"}, "shortest_distances_of_other_pairs_Å": {"Na–Na": 3.93, "Pt–Pt": 3.93, "Pa–Pa": 3.93}, "lowest_mixture_of_other_formulas": [{"formula": "NaPa2S5", "space_group": "P2_1/c", "share_of_atoms": 0.444, "formation_energy_eV_per_atom": -1.835, "structure_is_by_analogy": true}, {"formula": "Na3PaS4", "space_group": "P2/c", "share_of_atoms": 0.296, "formation_energy_eV_per_atom": -1.7, "structure_is_by_analogy": true}, {"formula": "PtS", "space_group": "P4_2/mmc", "share_of_atoms": 0.148, "formation_energy_eV_per_atom": -0.546, "structure_is_from": "the Materials Project"}, {"formula": "PaPt5", "space_group": "F-43m", "share_of_atoms": 0.111, "formation_energy_eV_per_atom": -0.812, "structure_is_from": "the Materials Project"}], "energy_above_that_mixture_meV_per_atom": 71}, "structure": {"cell": {"a": 3.927, "b": 13.065, "c": 10.081}, "sites": [["Na", "4c", 0, 0.2443, 0.25], ["Pt", "4c", 0, 0.5293, 0.25], ["Pa", "4a", 0, 0, 0], ["S", "4c", 0, 0.918, 0.25], ["S", "8f", 0, 0.3634, 0.5573]], "relaxed_in": "r²SCAN", "before_relaxation": {"source": "a calculated one from the Alexandria database", "space_group": "Cmcm", "cell": {"a": 3.949, "b": 13.135, "c": 10.126}, "sites": [["Na", "4c", 0, 0.2433, 0.25], ["Pt", "4c", 0, 0.5306, 0.25], ["Pa", "4a", 0, 0, 0], ["S", "4c", 0, 0.9198, 0.25], ["S", "8f", 0, 0.3642, 0.5552]]}}, "notes_on_the_results": {"notes": ["With a gap as narrow as this crystal's, r²SCAN can put the wrong valley lowest, as it does in Ge.", "Through its 8 S, Na shares faces with 2 Na, edges with 4 Na, 3 Pt and 6 Pa, and corners with 4 Pt and 4 Pa. Through its 4 S, Pt shares edges with 3 Na and 4 Pa, and corners with 4 Na and 2 Pt (Pt–S–Pt 107°). Through its 6 S, Pa shares edges with 6 Na, 4 Pt and 2 Pa, and corners with 4 Na and 2 Pa (Pa–S–Pa 134°).", "No moments survive from a start with parallel spins.", "The band gap is indirect, from Γ to the zone-boundary point k = (0.5, 0.5, 0). The least direct gap lies at the zone-boundary point k = (0, 1, 0). Here k is in the reciprocal axes of the conventional cell.", "At its size, the gap in r²SCAN is typically 20 to 40% too narrow, by our tests, and can be under half the real one."]}, "run_times": {"relaxation_and_ground_state": ["The learned potential PET-MAD, first guess at the structure, which DFT may not use (12 atoms): 14 s on 4 vCPUs (AMD EPYC).", "r²SCAN single point, 4 runs (12 atoms): from 6 s (81 k-points) to 21 s (180 k-points) on 4 vCPUs (AMD EPYC), summing to 60 s.", "r²SCAN relaxation (12 atoms, 80 k-points, 7 steps): 7 s on 16 vCPUs (AMD EPYC).", "r²SCAN single point with band energies (12 atoms, 96 k-points, bands at 100 k-points): 12 s on 16 vCPUs (Intel Xeon).", "r²SCAN single point with band energies (12 atoms, 96 k-points, bands at 22 k-points): 10 s on 4 vCPUs (AMD EPYC).", "r²SCAN+SOC single point with band energies, 2 runs (12 atoms, 81 k-points): 16 s (bands at 12 k-points) and 26 s (with a search for the band edges over many further k-points) on 16 vCPUs (Intel Xeon).", "Together these used 22 vCPU-minutes."]}}